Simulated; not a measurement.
{"formula": "CdGaON", "space_group": "Pca2_1", "property": "point defect", "of": {"defect": "S on N's site"}, "method": {"name": "HSE06 supercell at one k-point, with the atoms held where r²SCAN left them after a search in PBEsol, and corrected for its size", "program": "VASP 6.6.1, with our DFT code for the band gap and the permittivities, and pydefect 0.10.1 for the correction"}, "notes": ["Charges from +1 to −1 were calculated, in a supercell of 64 atoms whose images lie 10.5 Å apart. There, at one mean-value k-point, away from Γ, VASP relaxed ten defect structures with PBEsol, and then, with r²SCAN, the best at each charge that the defect held. A relaxation stops, often at its first step in the second functional, once it is predicted to gain under 4 meV more in the first or 8 meV in the second, and that gain is counted. One that runs out of steps may have up to 50 meV left. The size correction (after Kumagai and Oba) uses a static permittivity of 10.1 to 12.8 by axis.", "Only the nearest neighbours are listed, so longer bonds may be left out.", "A shallow level's depth isn't the hybrid's own, since the model takes its mass and permittivity from the study in r²SCAN.", "The remaining notes are on the crystal's structure and ground state.", "The gap of an oxide of Zn, Cd, In or tetravalent Sn in r²SCAN is often half the real one."], "caution": "Some of these results are doubtful; see the notes after them.", "values": {"host_band_gap_eV": 1.65, "stable_charges": [1, 0], "transition_levels": [{"charges": "+1/0", "above_valence_band_eV": 1.63, "below_conduction_band_eV": 0.02, "kind": "shallow donor"}]}, "structure": {"cell": {"a": 5.803, "b": 6.92, "c": 5.347}, "sites": [["Cd", "4a", 0.0711, 0.1448, 0], ["Ga", "4a", 0.0909, 0.6051, 0.0097], ["O", "4a", 0.0479, 0.1516, 0.4268], ["N", "4a", 0.1042, 0.5937, 0.3694]], "relaxed_in": "r²SCAN", "starting_structure": "a calculated one from the Open Quantum Materials Database"}, "ground_state": {"method": "r²SCAN", "program": "our DFT code", "energy_above_hull_meV_per_atom": 51, "magnetic_order": "none"}, "notes_on_the_results": {"notes": ["VASP then ran HSE06 on two of the defect's structures and on the perfect cell, with the atoms held. Those are the states that were stable in r²SCAN or might become so, and the hybrid hasn't tested any other charge. The valence-band top is the perfect cell's highest level, moved by r²SCAN's step from its k-point to the true top, and the gap of 1.7 eV is HSE06's by our DFT code.", "As the Fermi level rises through the gap, the defect's charge goes from +1 to 0. (+1/0) is shallow: no deeper state of its electron was found, and a hydrogen-like model with a calculated band mass of 0.16 free-electron masses binds it by roughly 0.017 eV. No negative state was found to be stable in the gap.", "Counting from the valence-band top, the study from r²SCAN's energies, in the same gap, has (+1/0) shallow, about 0.017 eV from the conduction-band bottom by a hydrogen-like model.", "At a charge of +1, it has 3 Ga at 2.28 Å and 1 Cd at 2.47 Å, where N had 3 Ga at 1.93 Å and 1 Cd at 2.19 Å.", "In HSE06 some of the charge is in a band at a charge of 0, so that state is left out.", "At a charge of −1 the extra electrons spread widely from each of the search's usual starting structures that settled in PBEsol, whose conduction band lies too low. So four distorted starting structures were relaxed again at a k-point where that band lies 0.99 eV higher. None gave a settled structure with those electrons localised in the gap. A DX centre isn't ruled out.", "These further numbers aren't settled. A state at a charge of 0 isn't counted, since some of the charge is in a band. If it is counted, then by HSE06's own states, at +1 and 0, (+1/0) lies 0.68 eV inside the conduction band. The energy of so spread an electron depends on the cell. At its one k-point, the perfect crystal's lowest empty level lies 1.02 eV above the conduction-band bottom, and the electron gains up to 0.15 eV by exchange with itself."], "on_the_method": {"known_error": "Twenty donors' levels were 0.13 eV from measured ones on average, but the eight deeper than 0.1 eV were 0.3 off and the worst 1.2."}}, "run_times": {"this_property": ["Our DFT code, r²SCAN single point (16 atoms, 48 k-points): 13 s on 4 vCPUs (Intel Xeon 6975P-C).", "Our DFT code, HSE06 single point (16 atoms, 90 k-points): 99 s on 16 vCPUs (AMD EPYC).", "Our DFT code, r²SCAN single point with band energies (16 atoms, 108 k-points, bands at 4 k-points): 3 s on one H100 GPU.", "Our DFT code, r²SCAN DFPT Γ-point phonons, permittivity and Born charges with their ground state (16 atoms, 120 k-points, 1,188-point k-mesh for the density and further k-points of its own for the field's response): 8.2 min on 16 vCPUs (AMD EPYC).", "pydefect, finite-size charge corrections, 10 runs: 2 to 3 s each on 4 vCPUs, summing to 28 s.", "Its runs, timed or not, include those on the perfect crystal, and the semilocal search for the defect's structures."]}}